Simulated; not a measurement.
{"series": "Ions by the loss of Br from M(NtBu)Br, in the gas", "what_changes": "the central atom, M", "about": "These values are gathered from the members' own records, and the series may have further members that aren't given here. A pair of members is compared in the methods that have both. The methods disagree on it if two put it in opposite orders, each by more than any stated margin, and it's otherwise too close to tell if one is within that margin. Signs are counted likewise. A percentage is null where the mean size is within the margin. Agreement between methods doesn't show that they're right.", "quantities": [{"quantity": "the threshold at 0 K of dissociative attachment, with the electron on what is lost, in eV", "methods_and_checks": ["A threshold is the least energy that an electron has to bring for the parts at rest, with no barrier or resonance calculated, and a negative one means that the step gives out energy. Single points in PySCF, in a triple-zeta basis with diffuse functions (quadruple zeta for CCSD(T)), on ωB97X-D3(BJ) structures, with a shared spin–orbit shift and, unless the value is vertical, zero-point energy. A member may never have been made. Each ion has the lowest form that any start reached. Other isomers weren't searched for, and may lie lower. Thresholds of attachment aren't checked against measurements."], "members": [{"member": "e⁻ + Nb(NtBu)Br → Nb(NtBu) + Br⁻", "ωB97M-V": 0.86, "PBE0-D3(BJ)": 0.77, "r²SCAN-D4": 0.8, "B2GP-PLYP-D3(BJ)": 1.0, "CCSD(T)": 0.86}, {"member": "e⁻ + Ta(NtBu)Br → Ta(NtBu) + Br⁻", "note": "The triplet of Ta(NtBu)Br lies too close to its singlet to be sure of its spin. In ωB97M-V, Ta(NtBu)Br is a mixture of spins (⟨S²⟩ is 0.59, against 0.00 for a pure singlet), and no energy is corrected for that.", "ωB97M-V": 0.56, "PBE0-D3(BJ)": 0.73, "r²SCAN-D4": 0.87, "B2GP-PLYP-D3(BJ)": 0.68, "CCSD(T)": 0.51}, {"member": "e⁻ + Mo(NtBu)Br → Mo(NtBu) + Br⁻", "note": "The methods disagree on the spin of Mo(NtBu): the quintet is lower in PBE0-D3(BJ) and r²SCAN-D4, by up to 0.35 eV. The relaxed Mo(NtBu) is taken as the triplet in every method. In the reference determinant of CCSD(T), Mo(NtBu) is a mixture of spins (⟨S²⟩ is 2.23, against 2.00 for a pure triplet), which makes CCSD(T) and B2GP-PLYP-D3(BJ) less sure.", "ωB97M-V": 1.08, "PBE0-D3(BJ)": 1.41, "r²SCAN-D4": 1.54, "B2GP-PLYP-D3(BJ)": 1.24, "CCSD(T)": 1.08}], "agreement": {"margin": 0.05, "all methods": {"on_each_member's_sign": {"agree": 3, "disagree": 0}, "on_each_pair's_order": {"agree": 2, "disagree": 1}}, "PBE0-D3(BJ) against ωB97M-V": {"on_each_member's_sign": {"agree": 3, "disagree": 0}, "on_each_pair's_order": {"agree": 2, "disagree": 0, "too_close_to_tell": 1}, "mean_difference": 0.137, "mean_absolute_difference_as_percent_of_the_mean_size": 23.6, "mean_absolute_difference_in_changes_between_members_as_percent_of_their_mean_size": 80.8}, "r²SCAN-D4 against ωB97M-V": {"on_each_member's_sign": {"agree": 3, "disagree": 0}, "on_each_pair's_order": {"agree": 2, "disagree": 1}, "mean_difference": 0.237, "mean_absolute_difference_as_percent_of_the_mean_size": 33.2, "mean_absolute_difference_in_changes_between_members_as_percent_of_their_mean_size": 100.0}, "B2GP-PLYP-D3(BJ) against ωB97M-V": {"on_each_member's_sign": {"agree": 3, "disagree": 0}, "on_each_pair's_order": {"agree": 3, "disagree": 0}, "mean_difference": 0.14, "mean_absolute_difference_as_percent_of_the_mean_size": 16.8, "mean_absolute_difference_in_changes_between_members_as_percent_of_their_mean_size": 7.7}, "CCSD(T) against ωB97M-V": {"on_each_member's_sign": {"agree": 3, "disagree": 0}, "on_each_pair's_order": {"agree": 3, "disagree": 0}, "mean_difference": -0.0167, "mean_absolute_difference_as_percent_of_the_mean_size": 2.0, "mean_absolute_difference_in_changes_between_members_as_percent_of_their_mean_size": 9.6}}}, {"quantity": "the threshold at 0 K of dissociative ionisation, in eV", "methods_and_checks": ["A threshold is the least energy that an electron has to bring for the parts at rest, with no barrier or resonance calculated, and a negative one means that the step gives out energy. Single points in PySCF, in a triple-zeta basis with diffuse functions (quadruple zeta for CCSD(T)), on ωB97X-D3(BJ) structures, with a shared spin–orbit shift and, unless the value is vertical, zero-point energy. A member may never have been made. Each ion has the lowest form that any start reached. Other isomers weren't searched for, and may lie lower. The check that follows covers only the members that are marked as within it. On 16 measured thresholds of dissociative ionisation (of halomethanes, three hydrides and three carbonyls), ωB97M-V is off by a mean of 0.25 eV (2.1%), which passes the limit of 3% that was set beforehand, as do its trends."], "members": [{"member": "e⁻ + Nb(NtBu)Br → Nb(NtBu)⁺ + Br + 2 e⁻", "ωB97M-V": 10.35, "PBE0-D3(BJ)": 10.51, "r²SCAN-D4": 10.6, "B2GP-PLYP-D3(BJ)": 10.62, "CCSD(T)": 10.6}, {"member": "e⁻ + Ta(NtBu)Br → Ta(NtBu)⁺ + Br + 2 e⁻", "note": "The methods disagree on the spin of Ta(NtBu)⁺: the triplet is lower in PBE0-D3(BJ) and r²SCAN-D4, by up to 0.06 eV. The relaxed Ta(NtBu)⁺ is taken as the singlet in every method. The triplet of Ta(NtBu)Br lies too close to its singlet to be sure of its spin. Its own record has more doubts.", "ωB97M-V": 10.68, "PBE0-D3(BJ)": 10.73, "r²SCAN-D4": 10.83, "B2GP-PLYP-D3(BJ)": 10.69, "CCSD(T)": 10.73}, {"member": "e⁻ + Mo(NtBu)Br → Mo(NtBu)⁺ + Br + 2 e⁻", "note": "In the reference determinant of B2GP-PLYP-D3(BJ), Mo(NtBu)⁺ is a mixture of spins (⟨S²⟩ is 4.16, against 3.75 for a pure quartet), which makes B2GP-PLYP-D3(BJ) less sure.", "ωB97M-V": 10.3, "PBE0-D3(BJ)": 10.33, "r²SCAN-D4": 10.39, "B2GP-PLYP-D3(BJ)": 10.48, "CCSD(T)": 10.38}], "agreement": {"margin": 0.05, "all methods": {"on_each_member's_sign": {"agree": 3, "disagree": 0}, "on_each_pair's_order": {"agree": 2, "disagree": 0, "too_close_to_tell": 1}}, "PBE0-D3(BJ) against ωB97M-V": {"on_each_member's_sign": {"agree": 3, "disagree": 0}, "on_each_pair's_order": {"agree": 2, "disagree": 0, "too_close_to_tell": 1}, "mean_difference": 0.08, "mean_absolute_difference_as_percent_of_the_mean_size": 0.8, "mean_absolute_difference_in_changes_between_members_as_percent_of_their_mean_size": 34.2}, "r²SCAN-D4 against ωB97M-V": {"on_each_member's_sign": {"agree": 3, "disagree": 0}, "on_each_pair's_order": {"agree": 2, "disagree": 0, "too_close_to_tell": 1}, "mean_difference": 0.163, "mean_absolute_difference_as_percent_of_the_mean_size": 1.6, "mean_absolute_difference_in_changes_between_members_as_percent_of_their_mean_size": 42.1}, "B2GP-PLYP-D3(BJ) against ωB97M-V": {"on_each_member's_sign": {"agree": 3, "disagree": 0}, "on_each_pair's_order": {"agree": 2, "disagree": 0, "too_close_to_tell": 1}, "mean_difference": 0.153, "mean_absolute_difference_as_percent_of_the_mean_size": 1.5, "mean_absolute_difference_in_changes_between_members_as_percent_of_their_mean_size": 68.4}, "CCSD(T) against ωB97M-V": {"on_each_member's_sign": {"agree": 3, "disagree": 0}, "on_each_pair's_order": {"agree": 2, "disagree": 0, "too_close_to_tell": 1}, "mean_difference": 0.127, "mean_absolute_difference_as_percent_of_the_mean_size": 1.2, "mean_absolute_difference_in_changes_between_members_as_percent_of_their_mean_size": 52.6}}}, {"quantity": "the threshold at 0 K of dissociative attachment, with the electron on what remains, in eV", "methods_and_checks": ["A threshold is the least energy that an electron has to bring for the parts at rest, with no barrier or resonance calculated, and a negative one means that the step gives out energy. Single points in PySCF, in a triple-zeta basis with diffuse functions (quadruple zeta for CCSD(T)), on ωB97X-D3(BJ) structures, with a shared spin–orbit shift and, unless the value is vertical, zero-point energy. A member may never have been made. Each ion has the lowest form that any start reached. Other isomers weren't searched for, and may lie lower. Thresholds of attachment aren't checked against measurements."], "members": [{"member": "e⁻ + Nb(NtBu)Br → Nb(NtBu)⁻ + Br", "note": "In the reference determinant of CCSD(T), Nb(NtBu)⁻ is a mixture of spins (⟨S²⟩ is 2.29, against 2.00 for a pure triplet), which makes CCSD(T) and B2GP-PLYP-D3(BJ) less sure.", "ωB97M-V": 3.17, "PBE0-D3(BJ)": 3.33, "r²SCAN-D4": 3.43, "B2GP-PLYP-D3(BJ)": 3.46, "CCSD(T)": 3.07}, {"member": "e⁻ + Ta(NtBu)Br → Ta(NtBu)⁻ + Br", "note": "The triplet of Ta(NtBu)Br lies too close to its singlet to be sure of its spin. In ωB97M-V, Ta(NtBu)Br is a mixture of spins (⟨S²⟩ is 0.59, against 0.00 for a pure singlet), and no energy is corrected for that. Its own record has more doubts.", "ωB97M-V": 3.38, "PBE0-D3(BJ)": 3.44, "r²SCAN-D4": 3.57, "B2GP-PLYP-D3(BJ)": 3.69, "CCSD(T)": 3.27}, {"member": "e⁻ + Mo(NtBu)Br → Mo(NtBu)⁻ + Br", "note": "In the reference determinant of B2GP-PLYP-D3(BJ), Mo(NtBu)⁻ is a mixture of spins (⟨S²⟩ is 4.26, against 3.75 for a pure quartet), which makes B2GP-PLYP-D3(BJ) less sure.", "ωB97M-V": 3.52, "PBE0-D3(BJ)": 3.81, "r²SCAN-D4": 3.85, "B2GP-PLYP-D3(BJ)": 3.86, "CCSD(T)": 3.57}], "agreement": {"margin": 0.05, "all methods": {"on_each_member's_sign": {"agree": 3, "disagree": 0}, "on_each_pair's_order": {"agree": 3, "disagree": 0}}, "PBE0-D3(BJ) against ωB97M-V": {"on_each_member's_sign": {"agree": 3, "disagree": 0}, "on_each_pair's_order": {"agree": 3, "disagree": 0}, "mean_difference": 0.17, "mean_absolute_difference_as_percent_of_the_mean_size": 5.1, "mean_absolute_difference_in_changes_between_members_as_percent_of_their_mean_size": 65.7}, "r²SCAN-D4 against ωB97M-V": {"on_each_member's_sign": {"agree": 3, "disagree": 0}, "on_each_pair's_order": {"agree": 3, "disagree": 0}, "mean_difference": 0.26, "mean_absolute_difference_as_percent_of_the_mean_size": 7.7, "mean_absolute_difference_in_changes_between_members_as_percent_of_their_mean_size": 40.0}, "B2GP-PLYP-D3(BJ) against ωB97M-V": {"on_each_member's_sign": {"agree": 3, "disagree": 0}, "on_each_pair's_order": {"agree": 3, "disagree": 0}, "mean_difference": 0.313, "mean_absolute_difference_as_percent_of_the_mean_size": 9.3, "mean_absolute_difference_in_changes_between_members_as_percent_of_their_mean_size": 14.3}, "CCSD(T) against ωB97M-V": {"on_each_member's_sign": {"agree": 3, "disagree": 0}, "on_each_pair's_order": {"agree": 3, "disagree": 0}, "mean_difference": -0.0533, "mean_absolute_difference_as_percent_of_the_mean_size": 2.6, "mean_absolute_difference_in_changes_between_members_as_percent_of_their_mean_size": 45.7}}}]}